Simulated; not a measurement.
{"formula": "La5AlSi2O13", "space_group": "Pm", "property": "electric field gradients and quadrupole couplings", "method": {"name": "r²SCAN", "program": "dft", "known_error": "In our tests on 74 crystals, 83 quadrupole couplings of various elements lay typically 10% from the measured ones, and within 25% four times in five, though small ones can be far off."}, "notes": ["The gradients are for atoms at rest. Vzz is the tensor's principal value of largest size. A coupling is the size of eQVzz/h, for the isotope's tabulated quadrupole moment Q (Stone, IAEA, INDC(NDS)-0833, 2021). A site's number counts its element's sites in the structure's order.", "The remaining notes are on the crystal's structure and ground state.", "The gap in r²SCAN is typically 20 to 30% too narrow, by our tests."], "caution": "Some of these results are doubtful; see the notes after them.", "values": {"sites": {"La1": {"Vzz_1e21_V_per_m2": 13.7, "asymmetry": 0.74, "isotope": "139La", "quadrupole_coupling_size_MHz": 68.5, "highest_NQR_line_MHz": 13.8}, "La2": {"Vzz_1e21_V_per_m2": 10.5, "asymmetry": 0.27, "isotope": "139La", "quadrupole_coupling_size_MHz": 52.4, "highest_NQR_line_MHz": 11.1}, "La3": {"Vzz_1e21_V_per_m2": 8.15, "asymmetry": 0.22, "isotope": "139La", "quadrupole_coupling_size_MHz": 40.6, "highest_NQR_line_MHz": 8.66}, "La4": {"Vzz_1e21_V_per_m2": 10.5, "asymmetry": 0.89, "isotope": "139La", "quadrupole_coupling_size_MHz": 52.4, "highest_NQR_line_MHz": 10.3}, "La5": {"Vzz_1e21_V_per_m2": 11.0, "asymmetry": 0.18, "isotope": "139La", "quadrupole_coupling_size_MHz": 55.0, "highest_NQR_line_MHz": 11.7}, "La6": {"Vzz_1e21_V_per_m2": 10.8, "asymmetry": 0.01, "isotope": "139La", "quadrupole_coupling_size_MHz": 54.0, "highest_NQR_line_MHz": 11.6}, "La7": {"Vzz_1e21_V_per_m2": -18.4, "asymmetry": 0.18, "isotope": "139La", "quadrupole_coupling_size_MHz": 91.5, "highest_NQR_line_MHz": 19.5}, "La8": {"Vzz_1e21_V_per_m2": -18.3, "asymmetry": 0.17, "isotope": "139La", "quadrupole_coupling_size_MHz": 91.4, "highest_NQR_line_MHz": 19.5}, "Al1": {"Vzz_1e21_V_per_m2": -0.84, "asymmetry": 0.15, "Vzz_axis": "towards a neighbouring O", "isotope": "27Al", "quadrupole_coupling_size_MHz": 2.97, "highest_NQR_line_MHz": 0.888}, "Al2": {"Vzz_1e21_V_per_m2": -0.88, "asymmetry": 0.28, "Vzz_axis": "towards a neighbouring O", "isotope": "27Al", "quadrupole_coupling_size_MHz": 3.1, "highest_NQR_line_MHz": 0.918}, "Si1": {"Vzz_1e21_V_per_m2": -0.51, "asymmetry": 0.43}, "Si2": {"Vzz_1e21_V_per_m2": -0.77, "asymmetry": 0.51}, "Si3": {"Vzz_1e21_V_per_m2": -0.51, "asymmetry": 0.51}, "Si4": {"Vzz_1e21_V_per_m2": -0.62, "asymmetry": 0.24}, "O1": {"Vzz_1e21_V_per_m2": -1.7, "asymmetry": 0.97, "isotope": "17O", "quadrupole_coupling_size_MHz": 1.05, "highest_NQR_line_MHz": 0.28}, "O2": {"Vzz_1e21_V_per_m2": 0.83, "asymmetry": 0.74, "isotope": "17O", "quadrupole_coupling_size_MHz": 0.512, "highest_NQR_line_MHz": 0.141}, "O3": {"Vzz_1e21_V_per_m2": 0.69, "asymmetry": 0.38, "isotope": "17O", "quadrupole_coupling_size_MHz": 0.428, "highest_NQR_line_MHz": 0.125}, "O4": {"Vzz_1e21_V_per_m2": 3.15, "asymmetry": 0.09, "isotope": "17O", "quadrupole_coupling_size_MHz": 1.95, "highest_NQR_line_MHz": 0.585}, "O5": {"Vzz_1e21_V_per_m2": 3.38, "asymmetry": 0.09, "isotope": "17O", "quadrupole_coupling_size_MHz": 2.09, "highest_NQR_line_MHz": 0.626}, "O6": {"Vzz_1e21_V_per_m2": 3.94, "asymmetry": 0.34, "isotope": "17O", "quadrupole_coupling_size_MHz": 2.44, "highest_NQR_line_MHz": 0.716}, "O7": {"Vzz_1e21_V_per_m2": 3.68, "asymmetry": 0.47, "isotope": "17O", "quadrupole_coupling_size_MHz": 2.27, "highest_NQR_line_MHz": 0.656}, "O8": {"Vzz_1e21_V_per_m2": 3.29, "asymmetry": 0.1, "isotope": "17O", "quadrupole_coupling_size_MHz": 2.04, "highest_NQR_line_MHz": 0.61}, "O9": {"Vzz_1e21_V_per_m2": 0.82, "asymmetry": 0.57, "isotope": "17O", "quadrupole_coupling_size_MHz": 0.508, "highest_NQR_line_MHz": 0.144}, "O10": {"Vzz_1e21_V_per_m2": 3.76, "asymmetry": 0.45, "isotope": "17O", "quadrupole_coupling_size_MHz": 2.33, "highest_NQR_line_MHz": 0.673}, "O11": {"Vzz_1e21_V_per_m2": 4.22, "asymmetry": 0.22, "isotope": "17O", "quadrupole_coupling_size_MHz": 2.61, "highest_NQR_line_MHz": 0.777}, "O12": {"Vzz_1e21_V_per_m2": -1.63, "asymmetry": 0.3, "isotope": "17O", "quadrupole_coupling_size_MHz": 1.01, "highest_NQR_line_MHz": 0.298}, "O13": {"Vzz_1e21_V_per_m2": 0.79, "asymmetry": 0.43, "isotope": "17O", "quadrupole_coupling_size_MHz": 0.492, "highest_NQR_line_MHz": 0.143}, "O14": {"Vzz_1e21_V_per_m2": 3.2, "asymmetry": 0.11, "isotope": "17O", "quadrupole_coupling_size_MHz": 1.98, "highest_NQR_line_MHz": 0.593}, "O15": {"Vzz_1e21_V_per_m2": 3.16, "asymmetry": 0.63, "isotope": "17O", "quadrupole_coupling_size_MHz": 1.96, "highest_NQR_line_MHz": 0.55}, "O16": {"Vzz_1e21_V_per_m2": 1.37, "asymmetry": 0.66, "isotope": "17O", "quadrupole_coupling_size_MHz": 0.85, "highest_NQR_line_MHz": 0.238}, "O17": {"Vzz_1e21_V_per_m2": 3.35, "asymmetry": 0.75, "isotope": "17O", "quadrupole_coupling_size_MHz": 2.08, "highest_NQR_line_MHz": 0.572}, "O18": {"Vzz_1e21_V_per_m2": 3.28, "asymmetry": 0.82, "isotope": "17O", "quadrupole_coupling_size_MHz": 2.03, "highest_NQR_line_MHz": 0.554}, "O19": {"Vzz_1e21_V_per_m2": 3.12, "asymmetry": 0.67, "isotope": "17O", "quadrupole_coupling_size_MHz": 1.93, "highest_NQR_line_MHz": 0.539}, "O20": {"Vzz_1e21_V_per_m2": 1.4, "asymmetry": 0.75, "isotope": "17O", "quadrupole_coupling_size_MHz": 0.868, "highest_NQR_line_MHz": 0.239}}}, "structure": {"cell": {"a": 9.731, "b": 7.252, "c": 9.736, "beta": 119.79}, "sites": [["La", "1a", 0, 0, 0], ["La", "1a", 0.221, 0, 0.7402], ["La", "1a", 0.4698, 0, 0.2211], ["La", "1b", 0.2381, 0.5, 0.2255], ["La", "1b", 0.4672, 0.5, 0.9768], ["La", "1b", 0.9857, 0.5, 0.7528], ["La", "2c", 0.5605, 0.2499, 0.6454], ["La", "2c", 0.8962, 0.2502, 0.3092], ["Al", "1a", 0.2613, 0, 0.3895], ["Al", "1b", 0.8563, 0.5, 0.0104], ["Si", "1a", 0.6001, 0, 0.9514], ["Si", "1a", 0.8317, 0, 0.6138], ["Si", "1b", 0.1978, 0.5, 0.5828], ["Si", "1b", 0.6351, 0.5, 0.3553], ["O", "1a", 0.0567, 0, 0.3068], ["O", "1a", 0.2328, 0, 0.9842], ["O", "1a", 0.3666, 0, 0.5965], ["O", "1a", 0.6383, 0, 0.5182], ["O", "1a", 0.6994, 0, 0.8567], ["O", "1a", 0.7144, 0, 0.1423], ["O", "1a", 0.9029, 0, 0.4945], ["O", "1b", 0.1027, 0.5, 0.3897], ["O", "1b", 0.2311, 0.5, 0.9809], ["O", "1b", 0.3886, 0.5, 0.6558], ["O", "1b", 0.5594, 0.5, 0.4706], ["O", "1b", 0.7348, 0.5, 0.8056], ["O", "1b", 0.7562, 0.5, 0.1178], ["O", "1b", 0.8286, 0.5, 0.4548], ["O", "2c", 0.14, 0.3188, 0.6399], ["O", "2c", 0.3338, 0.1918, 0.3348], ["O", "2c", 0.4861, 0.1822, 0.8952], ["O", "2c", 0.5788, 0.3183, 0.2406], ["O", "2c", 0.8886, 0.1808, 0.7287], ["O", "2c", 0.9826, 0.3081, 0.0815]], "relaxed_in": "r²SCAN", "starting_structure": "a calculated one from the Materials Project"}, "ground_state": {"method": "r²SCAN", "program": "dft", "energy_above_hull_meV_per_atom": 5, "magnetic_order": "none"}, "notes_on_the_results": {"notes": ["By Löwdin's projections, Al1's p orbital along the axis of Vzz holds 0.46 electrons, and the two across it 0.44 each on average; Al2's p orbital along the axis of Vzz holds 0.46 electrons, and the two across it 0.44 each on average. These counts move charge from anions to cations, so they compare only between sites with like neighbours, and to about 0.03 electron. In our tests an imbalance of under 0.2 electron followed the gradient poorly.", "Where the asymmetry is near 1, Vzz's sign and axis say little."]}, "run_times": {"this_property": ["r²SCAN single point with electric field gradients (42 atoms, 72 k-points): 44 s on 16 vCPUs (AMD EPYC).", "r²SCAN single point (42 atoms, 72 k-points): 50 s on 16 vCPUs (AMD EPYC).", "Together these used 25 vCPU-minutes."]}}